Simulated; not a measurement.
{"formula": "BaCu4F12", "space_group": "Im-3m", "property": "magnetic ground state among collinear orders", "method": {"name": "r²SCAN", "program": "dft", "known_error": "On oxides and halides that come out as metals without a U in our tests, it told rightly whether a magnet has a net moment or is an antiferromagnet in 25 of 44, and gave moments to 32 of 38 that have no magnetic order. Its competing phases and elements may have used any of our builds. Put on one zero, their energies agreed within 0.13 meV per atom in nine of ten, but about one magnetic run in fifty ended in another state."}, "notes": ["The moments are spins alone, and a site's is that within a sphere whose radius is about 0.4 of its atom's shortest bond.", "Without a U, r²SCAN can turn an insulating oxide or halide with moments into a metal.", "r²SCAN can give a metal moments that are too large, or that the real one lacks, and can choose the wrong order."], "caution": "Some of these results are doubtful; see the notes after them.", "values": {"magnetic_order": "antiferromagnetic", "kind_of_order_is_decided_in_this_method": false, "net_moment_μB_per_formula_unit": 0.0, "site_moments_μB": {"Cu": [0.93, -0.93], "F": [0.09, -0.09, 0.0]}, "list_of_orders": [{"order": "the ground state's order (spins opposed in 2/3 of the Cu–Cu pairs at 3.89 Å)", "energy_meV_per_magnetic_atom": -99}, {"order": "spins opposed in 1/3 of the Cu–Cu pairs at 3.89 Å", "energy_meV_per_magnetic_atom": -78}, {"order": "spins opposed in half of the Cu–Cu pairs at 3.89 Å", "energy_meV_per_magnetic_atom": -62}, {"order": "spins opposed in all of the Cu–Cu pairs at 3.89 Å", "energy_meV_per_magnetic_atom": -15.0}, {"order": "parallel spins", "energy_meV_per_magnetic_atom": 0}]}, "structure": {"cell": {"a": 7.769}, "sites": [["Ba", "2a", 0, 0, 0], ["Cu", "8c", 0.25, 0.25, 0.25], ["F", "24h", 0, 0.2459, 0.2459]], "relaxed_in": "r²SCAN", "starting_structure": "a calculated one from the Alexandria database"}, "ground_state": {"method": "r²SCAN", "program": "dft", "energy_above_hull_meV_per_atom": 50}, "notes_on_the_results": {"notes": ["By their coarse meshes of k-points, the list's energies can be several meV off.", "Spins are opposed in 2/3 of the Cu–Cu pairs at 3.88 Å and in 2/3 at 5.49 Å. The spins form alternating (110) layers, 2.7 Å apart. The pairs that F bridges at over 140° are Cu–F–Cu at 3.88 Å (177°), 2/3 opposed.", "This is the lowest state found from seven collinear starts. The list's distances and energies, per Cu, are from rougher runs with fewer k-points, on the structure relaxed from parallel spins. With the two compared states relaxed and with the full k-points, this state lies 113 meV per Cu below parallel spins. The list leaves out the state without moments, which lies at +117.", "This order drops a symmetry axis through the Cu ions, whose partly filled d level can then take a filling of its orbitals that parallel spins may have missed. So its difference from parallel spins may not be a coupling of the spins, and the order is in doubt.", "In its magnetic order, a distortion strains the crystal by up to 2.3%, which is averaged out in the structure that is given. Before that averaging, Cu has 6 F (4 at 1.92 and 2 at 1.99 Å)."]}}